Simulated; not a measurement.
{"material": "amorphous Hf₇₂Zr₁₇Ti₁₁ oxide", "family": "amorphous high-κ oxides", "design": {"base": "Hf", "second": "Zr", "second_percent": 17, "third": "Ti", "third_percent": 11, "fourth": null, "fourth_percent": 0, "nitrogen": 0}, "nominal_atomic_percent": {"Hf": 24.0, "O": 66.67, "Ti": 3.67, "Zr": 5.67}, "method": "The learned potential PET-MAD-S 1.6 cooled 6 melts of about 100 atoms (starting temperature 4100 to 4500 K) at 89 to 99 K/ps, with its pressure corrected to DFT's, to 45% of their starting temperature, and then to 300 K in a few ps. r²SCAN+rVV10 then relaxed each glass's atoms and volume at 0 K. Springs kept the hot anions from pairing. So fast a quench leaves more disorder than a real glass has, and the composition may really crystallise or unmix. VASP then calculated the cells in r²SCAN+rVV10 at one k-point, without spin. A cell counts as relaxed if no force is over 0.15 eV/Å. A learned potential proposes how the ions follow a strain or a field, and directions in which it slides are pinned. That can leave one cell's modulus a fifth too high. The moduli are Voigt's averages, an upper bound. Neighbours are counted within 1.32 times the cation's usual distance to its three nearest anions, and their means are over the cations. The mean bond length averages each kind of bond's median. The formation energy is from the elements' crystals and molecules, whose runs had their own cutoff and k-meshes, with no correction. The electrons' responses are plain r²SCAN's. The spectrum is of independent electrons on a finer mesh, with the empty bands raised by HSE06's shift. Tauc's line is fitted where α is 30,000 to 200,000 per cm, and no gap is given where it ends well below the cells' lowest transitions. The index is at 633 nm, from ε∞ in a finite field, with that spectrum's dispersion.", "check_against_measurements": {"summary": "Against measurements on dense films and bulk glasses of oxides and oxynitrides, this method's mean error, and its root-mean-square error in a change, were: density 1% low and 5% (45 cases); Young's modulus 18% low and 21% (29 cases); index 1% high and 3% (34 cases); dielectric constant κ 3% low and 37% (76 cases); Tauc gap 13% low and 23% (31 cases, and 1 with no value). Over amorphous materials of all sorts, they were 1% high and 2% for 50 bond lengths, and 1% high and 13% for 53 coordination numbers. No formation energy or thermal conductivity was compared.", "properties": {"density": {"bar": "met", "least_change_taken_as_resolved": "12%"}, "Young's modulus": {"bar": "missed, with an error in a change of 21% (23% among films), against a bar of 11% and 64% for predicting no change", "least_change_taken_as_resolved": "26%"}, "refractive index": {"bar": "missed, with an error in a change of 4.1% among films, against a bar of 3.5% and 19% for predicting no change", "least_change_taken_as_resolved": "7%"}, "dielectric constant κ": {"bar": "missed, with an error in a change of 37% (45% among films), against a bar of 15% and 90% for predicting no change", "least_change_taken_as_resolved": "57%"}, "Tauc gap": {"bar": "missed, with an error in a change of 23%, against a bar of 9% and 39% for predicting no change", "least_change_taken_as_resolved": "26%"}, "mean bond length": {"bar": "missed, with an error in a change of 2.7% among films, against a bar of 2% and 22% for predicting no change", "least_change_taken_as_resolved": "4%"}, "mean coordination number": {"bar": "missed, with an error in a change of 13% (15% among films), against a bar of 10% and 69% for predicting no change", "least_change_taken_as_resolved": "17%"}}}, "density_g_per_cm3": {"mean": 8.2, "standard_error": 0.103, "cells": 6}, "youngs_modulus_gpa": {"mean": 145.264, "standard_error": 6.188, "cells": 6}, "refractive_index": {"mean": 2.135, "standard_error": 0.013, "cells": 4}, "static_dielectric_constant": {"mean": 21.546, "standard_error": 0.589, "cells": 4}, "tauc_gap_ev": {"mean": 4.466, "standard_error": 0.116, "cells": 4}, "mean_coordination": {"mean": 6.295, "standard_error": 0.056, "cells": 6}, "mean_bond_length_angstrom": {"mean": 2.094, "standard_error": 0.003, "cells": 6}, "formation_energy_ev_per_atom": {"mean": -3.676, "standard_error": 0.01, "cells": 6}, "reuss_lower_bound_on_youngs_modulus_gpa": 125.672, "neighbours": {"Hf": {"O": {"number": 6.403, "median_distance_angstrom": 2.105}}, "O": {"Hf": {"number": 2.305, "median_distance_angstrom": 2.105}, "Ti": {"number": 0.302, "median_distance_angstrom": 1.943}, "Zr": {"number": 0.54, "median_distance_angstrom": 2.132}}, "Ti": {"O": {"number": 5.5, "median_distance_angstrom": 1.943}}, "Zr": {"O": {"number": 6.353, "median_distance_angstrom": 2.132}}}, "spectrum": {"note": "Near and below the gap it includes the defect states that so fast a quench leaves.", "photon_energy_ev": [3.5, 4.0, 4.5, 5.0, 5.5, 6.0, 6.5, 7.0, 7.5], "epsilon_2": [0.0, 0.0, 0.013, 0.224, 0.711, 1.338, 2.171, 3.419, 4.644]}, "notes_on_the_results": {"remarks": ["HSE06's highest filled and lowest empty levels at Γ, which may be a defect's, lie 4.64, 4.54, 4.53, 4.72 eV apart in the cells. It puts the six levels on each side of the gap 1.25 eV further apart, on average, than r²SCAN does.", "Tauc's line is fitted to the cells' mean r²SCAN spectrum of independent electrons, raised by that much, where α is 30,000 to 200,000 cm⁻¹. α first reaches 10,000 cm⁻¹ at 4.80 eV and 100,000 cm⁻¹ at 5.70 eV.", "The cells' own indices are 2.104, 2.140, 2.165, 2.132, and those cells' mean density is 8.139 g/cm³."]}, "run_times": ["melt and quench on the learned potential PET-MAD-S 1.6 (with VASP's single points, to correct its pressure), 6 runs (99 to 102 atoms): 5,157 to 6,714 s each on 4 vCPUs (AMD EPYC).", "r²SCAN+rVV10 relaxation in VASP, 6 runs (99 to 102 atoms): 468 to 1,798 s each on 16 vCPUs (AMD EPYC).", "r²SCAN response to a field in VASP, 4 runs (99 to 102 atoms): 1,265 to 2,575 s each on 16 vCPUs (AMD EPYC, Intel Xeon).", "r²SCAN+rVV10 force constants in VASP, 4 runs (99 to 102 atoms): 853 to 1,504 s each on 16 vCPUs (AMD EPYC).", "r²SCAN+rVV10 elastic constants in VASP, 6 runs (99 to 102 atoms): 1,027 to 1,794 s each on 16 vCPUs (AMD EPYC, Intel Xeon).", "HSE06 levels in VASP, 4 runs (99 to 102 atoms): 214 to 394 s each on 16 vCPUs (AMD EPYC, Intel Xeon).", "r²SCAN optical spectrum in VASP, 4 runs (99 to 102 atoms): 653 to 1,142 s each on 16 vCPUs (AMD EPYC)."]}